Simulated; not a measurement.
{"formula": "BaSr7Cu2Co6O24", "space_group": "Amm2", "property": "orbital make-up of the electronic states", "method": {"name": "r²SCAN+U (U = 2.3 eV on Co), with Löwdin's projections of the states", "program": "our DFT code", "known_error": "In our tests on eleven compounds of Cr to Ni, VASP's U, which acts on other orbitals than our DFT code's, gave the d states 1 to 9 points more of the valence edge, in one made the lowest empty state another band's, and moved the d states' centre up by up to 0.4 eV and the anion's p down by up to 0.6 in the five where those were compared, while another choice of orbitals often changes a share by 10 to 60% of itself."}, "notes": ["Our DFT code projects the states on free atoms' orbitals, made orthogonal by Löwdin's method, and our own script averages over energy, so counts and shares are approximate.", "A shell's centre is the mean energy of the middle 80% of its filled states, over all its element's atoms, and its marks are the means around their 10% and 90% points. Its count includes its share of the bonds, so a formally empty shell has one too.", "What a shell has below the lowest energy that is counted, as in the 2s bands of N, O and F, is left out, so its count can be short.", "Energies are from the Fermi level, and states are counted down to −12 eV, or −17 for Ba 5p. A shell may have gaps between its marks, so its centre is a mean and needn't be a level. Weight in a distant band can pull a mark far out, and the centre too.", "The U lowers the filled states of the shell that it acts on and raises the empty ones, so these figures depend on its size.", "Densities of states are of both spins, and are converged to about 5%, except beside narrow peaks and in dips. Those at the Fermi level are averaged over about 0.1 eV, so beside a steep edge they take in its tail.", "The rest of the states lies in shells that aren't named, such as most elements' outer s, or in no orbital, as between the atoms. Most metals' empty p shells aren't projected on, so their neighbours' counts and shares take in part of that weight.", "The empty d shells of Ba and Sr are projected on for the shares, and not for the counts.", "The d shells of Ba and Sr are wide enough to take in part of the neighbours' states, so their weight at the Fermi level can be too high.", "These states are calculated without spin–orbit coupling, which would split Ba 5p.", "The remaining notes are on the crystal's structure and ground state.", "r²SCAN binds monovalent Cu in oxides too weakly against divalent Cu and the metal, by about 0.1 eV for each Cu atom in our test against measurement. So it makes Cu₂O unstable against CuO and Cu, though the real one is stable.", "r²SCAN+U can choose the wrong magnetic order, or give one to a crystal that really has none."], "caution": "The crystal's structure or ground state is in some doubt; see the notes after the results.", "values": {"filled_shells": {"Ba 5p": {"electrons_per_atom": 5.9, "centre_eV": -9.95, "lower_mark_eV": -10.0, "upper_mark_eV": -7.3}, "Cu 3d": {"electrons_per_atom": 9.0, "centre_eV": -3.16, "lower_mark_eV": -5.0, "upper_mark_eV": -1.0}, "Co 3d": {"electrons_per_atom": 6.8, "centre_eV": -4.9, "lower_mark_eV": -6.8, "upper_mark_eV": -1.4}, "O 2p": {"electrons_per_atom": 5.0, "centre_eV": -2.36, "lower_mark_eV": -5.4, "upper_mark_eV": -0.5}}, "states_at_the_fermi_level_per_eV_per_atom": 0.35, "mean_states_per_eV_per_atom_in_ranges_from_the_fermi_level": {"−1.5 to 0 eV": 1.0, "−0.3 to 0 eV": 0.54, "0 to 0.3 eV": 0.23, "0 to 1.5 eV": 0.33}, "shares_at_the_fermi_level_percent": {"O 2p": 83, "Cu 3d": 7, "Co 3d": 6, "Sr 4d": 1, "the rest": 3}, "states_at_the_fermi_level_per_eV_per_atom_of_its_element": {"Ba 5d": 0.018, "Sr 4d": 0.019, "Cu 3d": 0.47, "Co 3d": 0.15, "O 2p": 0.49}}, "structure": {"cell": {"a": 7.788, "b": 10.829, "c": 10.796}, "sites": [["Ba", "2a", 0, 0, -0.0006], ["Sr", "2a", 0, 0, 0.4999], ["Sr", "2b", 0.5, 0, -0.0014], ["Sr", "2b", 0.5, 0, 0.5001], ["Sr", "4d", 0, 0.2512, 0.2497], ["Sr", "4e", 0.5, 0.2511, 0.2494], ["Cu", "4c", 0.2509, 0, 0.2501], ["Co", "4c", 0.2512, 0, 0.7487], ["Co", "8f", 0.251, 0.2487, 0.4995], ["O", "2a", 0, 0, 0.2554], ["O", "2a", 0, 0, 0.7409], ["O", "2b", 0.5, 0, 0.2511], ["O", "2b", 0.5, 0, 0.7532], ["O", "4d", 0, 0.2438, 0.5031], ["O", "4e", 0.5, 0.2508, 0.4963], ["O", "8f", 0.2559, 0.1215, 0.6273], ["O", "8f", 0.2505, 0.129, 0.3796], ["O", "8f", 0.2502, 0.1242, 0.8687], ["O", "8f", 0.2549, 0.132, 0.1212]], "relaxed_in": "r²SCAN+U (U = 2.3 eV on Co)", "starting_structure": "a calculated one from the Materials Project"}, "ground_state": {"method": "r²SCAN+U", "program": "our DFT code", "energy_above_hull_meV_per_atom": 98, "magnetic_order": "ferromagnetic"}, "notes_on_the_results": {"notes": ["Within 1.5 eV of the Fermi level the density of states, per eV and atom and averaged over about 0.1 eV, is highest (1.31) at −1.40 eV. It stays above half of that from −2.18 to −0.23 eV, which reaches beyond those 1.5 eV. Within 1.5 eV of the Fermi level it is lowest (0.15) at +0.40 eV.", "The remaining notes are on the crystal's structure and ground state.", "The electrons with a U may settle in several states, and this is the lowest that a search found in this cell.", "The crystal comes out as a metal with its U, which suits insulators: a U favours moments, and an order of charges or orbitals that would open a gap can be missed."]}, "run_times": {"this_property": ["Our DFT code, r²SCAN+U single point with density of states, 4 runs (40 atoms, 9×9×9 k-mesh for the density of states, spin-polarised): from 14 min (5×5×5 k-mesh) to 17 min (7×7×7 k-mesh) on 16 vCPUs, summing to 63 min.", "Of these, the runs added for the analysis of the shells (methods run: r²SCAN+U) used 8.4 vCPU-hours.", "Of these, the runs added for the analysis of the Fermi level (methods run: r²SCAN+U) used 8.4 vCPU-hours.", "A calculation may also rest on runs that weren't added for it."]}}